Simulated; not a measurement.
{"material": "amorphous Ge₃₉Sb₂₀Te₄₁", "family": "selector and phase-change alloys", "design": {"base": "Te", "second": "Ge", "second_percent": 39, "third": "Sb", "third_percent": 20, "fourth": null, "fourth_percent": 0}, "nominal_atomic_percent": {"Ge": 39.0, "Sb": 20.0, "Te": 41.0}, "method": "One cell of this glass, which learned potentials quenched from the melt and DFT then relaxed. One cell's values scatter about the glass's. The melts were cooled under a load, which was chosen to bring six trial glasses near their measured densities. So fast a quench leaves more disorder than a real glass has, and the composition may really crystallise or unmix. The cells were relaxed in r²SCAN+rVV10 at one k-point, without spin, first by VASP and then more tightly by our DFT code, which moved this cell's atoms by up to 0.03 Å. The density, the neighbours, the spectrum and HSE06's levels are our DFT code's, of the cells as it left them. The moduli, the formation energy and any dielectric constant are VASP's, of the cells as VASP had left them. A cell counts as relaxed if no force is over 0.15 eV/Å. A learned potential proposes how the ions follow a strain or a field, and directions in which it slides are pinned. That can leave one cell's modulus a fifth too high. The moduli are Voigt's averages, an upper bound. Neighbours are counted within 0.4 Å of the sum of their covalent radii but not across four-membered rings, and their means are over the atoms. The mean bond length averages each kind of bond's median. The formation energy is from the elements' crystals and molecules, whose runs had their own cutoff and k-meshes, with no correction. The electrons' responses are plain r²SCAN's. The spectrum is our DFT code's, of independent electrons on a 2×2×2 mesh, with the empty bands raised by HSE06's shift. Tauc's line is fitted where α is 100,000 to 400,000 per cm. The index is at 1550 nm, from that spectrum alone. The index leaves out the defects' absorption, below the Tauc gap or under 0.25 eV in r²SCAN. A nearly gapless cell's index can be a fifth from the others'. In plain r²SCAN this cell's gap is 0.33 eV at Γ, but 0.10 eV on the spectrum's mesh, so a gap at Γ overstates its band gap.", "check_against_measurements": {"summary": "Against measurements on chalcogenide films and glasses, this method's mean error, and its root-mean-square error in a change, were: density 3% low and 4% (32 cases, and 1 with no value); Young's modulus 14% low and 20% (32 cases); index 7% high and 11% (18 cases); dielectric constant κ 4% high and 24% (8 cases, and 2 with no value); Tauc gap 22% low and 29% (27 cases). Over amorphous materials of all sorts, they were 1% high and 2% for 50 bond lengths, and 1% high and 13% for 53 coordination numbers. Between like materials the Tauc gap did no better than predicting no change. There were too few cases to judge dielectric constant κ. No formation energy or thermal conductivity was compared. The check didn't have our DFT code's relaxation, spectra and levels, so the errors with those are untested.", "properties": {"density": {"bar": "met", "least_change_taken_as_resolved": "10%"}, "Young's modulus": {"bar": "missed, with an error in a change of 20%, against a bar of 13% and 44% for predicting no change", "least_change_taken_as_resolved": "22%"}, "refractive index": {"bar": "missed, with an error in a change of 11%, against a bar of 3.5% and 22% for predicting no change", "least_change_taken_as_resolved": "13%"}, "mean bond length": {"bar": "missed, with an error in a change of 2.7% among films, against a bar of 2% and 22% for predicting no change", "least_change_taken_as_resolved": "4%"}, "mean coordination number": {"bar": "missed, with an error in a change of 13% (15% among films), against a bar of 10% and 69% for predicting no change", "least_change_taken_as_resolved": "17%"}}, "failed": {"Tauc gap, between like materials": "an error in a change of 29%, against a bar of 9% and 24% for predicting no change"}}, "atoms_in_the_cell": {"Ge": 39, "Sb": 20, "Te": 41}, "density_g_per_cm3": 5.634, "youngs_modulus_gpa": null, "mean_coordination": 3.1, "mean_bond_length_angstrom": 2.73, "formation_energy_ev_per_atom": 0.082, "refractive_index": 4.845, "tauc_gap_ev": 0.437, "bulk_modulus_gpa": null, "shear_modulus_gpa": null, "hse06_gap_between_levels_at_gamma_ev": 0.488, "failures": ["It gave no response to a field. The electrons didn't reach self-consistency."], "structure_from_the_learned_potential": {"cubic_cell_side_angstrom": 14.443, "positions_angstrom": {"Ge": [[0.507, 12.387, 14.292], [3.735, 12.225, 4.626], [3.64, 6.095, 14.434], [12.358, 11.275, 7.576], [0.082, 4.121, 1.424], [12.185, 12.665, 9.652], [3.124, 1.682, 4.205], [14.397, 8.151, 6.022], [3.682, 6.968, 9.091], [6.517, 2.172, 5.885], [2.29, 3.324, 2.545], [7.796, 4.287, 11.44], [5.66, 11.053, 9.401], [4.637, 8.937, 2.313], [6.389, 3.163, 1.725], [10.808, 9.306, 7.429], [10.518, 3.199, 14.19], [12.758, 11.34, 13.389], [8.504, 11.806, 11.773], [12.205, 9.358, 0.463], [8.984, 8.616, 9.348], [12.831, 7.821, 10.886], [3.422, 4.45, 12.396], [7.62, 9.885, 5.126], [1.913, 11.475, 8.814], [10.027, 9.154, 5.097], [5.988, 9.949, 7.062], [10.212, 7.042, 3.598], [2.715, 1.836, 0.601], [4.991, 11.384, 2.685], [13.144, 9.711, 2.712], [9.11, 12.858, 6.058], [1.459, 14.178, 1.409], [4.752, 4.526, 9.131], [1.243, 2.044, 9.849], [5.416, 6.166, 5.312], [8.678, 5.327, 7.045], [1.513, 4.266, 6.949], [0.118, 12.045, 10.404]], "Sb": [[13.407, 1.669, 4.687], [3.549, 2.51, 6.705], [12.685, 0.699, 8.681], [10.686, 2.683, 9.361], [10.685, 2.656, 4.167], [1.625, 13.854, 4.139], [10.969, 11.117, 3.498], [0.032, 4.368, 9.297], [2.127, 10.319, 0.232], [1.471, 0.653, 7.56], [2.345, 7.859, 3.309], [13.629, 1.16, 11.447], [1.238, 10.504, 2.959], [7.576, 0.175, 9.202], [3.662, 13.513, 8.685], [12.295, 3.756, 11.498], [10.472, 13.292, 0.677], [11.175, 13.379, 12.238], [9.664, 7.411, 12.96], [6.642, 14.128, 14.379]], "Te": [[6.182, 13.345, 11.615], [7.398, 11.973, 3.516], [13.677, 1.305, 1.857], [6.368, 7.373, 7.633], [3.612, 9.868, 5.832], [3.824, 2.316, 10.452], [7.017, 9.513, 11.171], [7.547, 4.457, 4.711], [8.996, 1.038, 6.551], [3.375, 9.693, 10.056], [11.854, 12.981, 5.609], [4.358, 4.974, 2.388], [1.656, 13.353, 12.101], [0.416, 10.866, 6.737], [9.783, 8.838, 1.487], [11.424, 4.424, 1.998], [12.906, 7.3, 3.634], [4.108, 12.505, 0.534], [0.045, 4.314, 4.785], [6.713, 7.892, 3.578], [9.663, 6.091, 10.342], [5.101, 2.307, 13.894], [1.596, 6.099, 10.878], [1.016, 3.067, 13.455], [8.265, 11.609, 0.037], [5.63, 5.923, 11.369], [12.409, 6.978, 13.691], [12.598, 7.412, 7.859], [8.449, 4.952, 14.116], [5.342, 13.363, 6.396], [8.977, 12.15, 8.697], [2.33, 6.75, 6.726], [11.193, 4.468, 6.266], [9.223, 1.21, 11.306], [0.027, 9.814, 11.867], [10.844, 9.684, 11.048], [8.952, 1.262, 1.092], [5.258, 8.191, 14.333], [7.156, 3.464, 8.504], [5.54, 1.056, 3.282], [1.26, 6.96, 0.801]]}}, "structure_relaxed_by_dft": {"cubic_cell_side_angstrom": 14.572, "positions_angstrom": {"Ge": [[0.457, 12.512, 14.509], [3.721, 12.31, 4.606], [3.708, 6.065, 14.406], [12.409, 11.694, 7.75], [0.308, 4.18, 1.404], [12.525, 12.999, 9.924], [3.249, 1.727, 4.113], [14.461, 8.412, 6.165], [3.725, 7.079, 9.139], [6.865, 2.391, 6.244], [2.498, 3.196, 2.275], [7.648, 4.279, 12.0], [5.686, 11.151, 9.234], [4.683, 8.91, 2.338], [6.452, 2.895, 1.52], [10.757, 9.743, 7.61], [9.989, 3.328, 0.061], [12.878, 11.434, 13.643], [8.511, 11.827, 11.481], [12.323, 9.392, 0.508], [9.14, 8.397, 9.323], [12.979, 7.893, 10.865], [3.566, 4.393, 12.315], [7.678, 9.972, 5.063], [1.95, 11.703, 8.909], [10.147, 9.404, 5.212], [5.974, 10.053, 6.91], [10.334, 7.235, 3.781], [2.629, 1.662, 0.358], [5.001, 11.372, 2.698], [13.33, 9.7, 2.721], [9.214, 13.483, 5.79], [1.276, 14.347, 1.462], [5.033, 4.72, 9.098], [1.575, 1.781, 10.051], [5.449, 6.171, 5.242], [8.945, 5.782, 6.615], [1.493, 4.342, 7.039], [0.22, 12.205, 10.603]], "Sb": [[13.625, 1.805, 4.699], [3.551, 2.649, 6.64], [13.332, 0.98, 10.038], [11.004, 2.768, 10.047], [10.864, 2.674, 4.224], [1.69, 14.072, 4.148], [11.225, 11.248, 3.539], [0.217, 4.09, 9.421], [2.128, 10.458, 0.173], [1.564, 0.786, 7.476], [2.387, 7.84, 3.356], [13.157, 0.851, 12.93], [1.295, 10.487, 2.956], [7.566, 0.297, 9.06], [3.666, 13.776, 8.585], [11.899, 3.469, 12.722], [10.317, 12.998, 0.807], [11.205, 13.219, 12.384], [9.792, 7.496, 13.123], [6.669, 13.951, 14.215]], "Te": [[6.152, 13.326, 11.46], [7.456, 11.917, 3.29], [13.66, 1.305, 1.879], [6.293, 7.5, 7.491], [3.555, 9.934, 5.798], [4.402, 2.373, 10.178], [7.11, 9.524, 10.879], [7.617, 4.481, 4.621], [9.369, 1.35, 6.96], [3.394, 9.863, 10.086], [11.979, 13.261, 5.636], [4.54, 4.822, 2.125], [1.557, 13.624, 12.352], [0.337, 11.167, 6.895], [9.948, 9.006, 1.62], [11.397, 4.403, 2.033], [13.018, 7.312, 3.732], [4.115, 12.557, 0.566], [0.218, 4.377, 4.723], [6.801, 7.878, 3.566], [9.663, 5.86, 10.834], [5.119, 1.956, 13.892], [1.68, 6.006, 10.926], [0.982, 3.19, 13.474], [8.314, 11.392, 14.176], [5.668, 6.038, 11.436], [12.569, 7.057, 13.859], [12.559, 7.749, 7.938], [8.178, 5.298, 14.531], [5.351, 13.47, 6.318], [8.791, 12.354, 8.263], [2.153, 6.887, 6.936], [11.33, 4.55, 6.236], [9.137, 1.072, 11.267], [14.556, 9.925, 11.99], [10.865, 9.571, 11.109], [9.006, 0.968, 1.061], [5.157, 8.295, 14.423], [7.56, 4.019, 8.441], [5.699, 1.06, 3.38], [1.356, 6.894, 0.817]]}}, "structure_as_vasp_had_left_it": {"cubic_cell_side_angstrom": 14.587, "positions_angstrom": {"Ge": [[0.461, 12.519, 14.525], [3.721, 12.322, 4.609], [3.713, 6.067, 14.414], [12.421, 11.716, 7.754], [0.3, 4.178, 1.394], [12.524, 13.011, 9.939], [3.25, 1.726, 4.119], [14.483, 8.423, 6.171], [3.733, 7.086, 9.146], [6.879, 2.389, 6.25], [2.495, 3.2, 2.279], [7.654, 4.274, 12.021], [5.69, 11.166, 9.243], [4.693, 8.918, 2.336], [6.462, 2.903, 1.528], [10.767, 9.761, 7.623], [9.999, 3.338, 0.074], [12.89, 11.444, 13.664], [8.526, 11.838, 11.492], [12.338, 9.395, 0.508], [9.146, 8.403, 9.334], [12.991, 7.895, 10.88], [3.566, 4.389, 12.317], [7.689, 9.982, 5.068], [1.944, 11.711, 8.92], [10.162, 9.418, 5.22], [5.981, 10.066, 6.915], [10.349, 7.24, 3.792], [2.634, 1.664, 0.356], [5.01, 11.384, 2.7], [13.352, 9.709, 2.719], [9.22, 13.502, 5.792], [1.277, 14.36, 1.46], [5.045, 4.723, 9.1], [1.559, 1.789, 10.057], [5.461, 6.17, 5.247], [8.965, 5.793, 6.612], [1.495, 4.343, 7.039], [0.209, 12.212, 10.614]], "Sb": [[13.642, 1.8, 4.709], [3.554, 2.64, 6.654], [13.343, 0.981, 10.058], [11.011, 2.776, 10.06], [10.873, 2.675, 4.24], [1.683, 14.083, 4.151], [11.241, 11.262, 3.533], [0.199, 4.102, 9.414], [2.143, 10.462, 0.157], [1.545, 0.782, 7.48], [2.391, 7.842, 3.355], [13.173, 0.853, 12.959], [1.308, 10.501, 2.95], [7.565, 0.297, 9.075], [3.656, 13.794, 8.603], [11.91, 3.476, 12.743], [10.32, 13.016, 0.816], [11.21, 13.234, 12.415], [9.798, 7.503, 13.142], [6.677, 13.976, 14.219]], "Te": [[6.153, 13.333, 11.456], [7.468, 11.934, 3.295], [13.669, 1.306, 1.877], [6.311, 7.507, 7.499], [3.558, 9.938, 5.798], [4.408, 2.372, 10.185], [7.114, 9.532, 10.894], [7.637, 4.479, 4.618], [9.387, 1.351, 6.972], [3.393, 9.868, 10.097], [11.991, 13.281, 5.632], [4.538, 4.832, 2.133], [1.55, 13.642, 12.36], [0.337, 11.187, 6.893], [9.959, 9.014, 1.622], [11.415, 4.414, 2.045], [13.041, 7.321, 3.744], [4.126, 12.577, 0.565], [0.225, 4.378, 4.717], [6.816, 7.882, 3.565], [9.668, 5.864, 10.845], [5.131, 1.971, 13.9], [1.675, 6.011, 10.925], [0.983, 3.186, 13.475], [8.313, 11.406, 14.195], [5.674, 6.04, 11.448], [12.583, 7.055, 13.873], [12.577, 7.762, 7.95], [8.18, 5.304, 14.558], [5.347, 13.488, 6.331], [8.795, 12.365, 8.268], [2.168, 6.888, 6.931], [11.357, 4.554, 6.253], [9.145, 1.071, 11.286], [14.57, 9.93, 12.008], [10.873, 9.58, 11.128], [9.002, 0.982, 1.071], [5.168, 8.303, 14.432], [7.578, 4.025, 8.447], [5.703, 1.057, 3.386], [1.356, 6.905, 0.806]]}}, "notes_on_the_results": {"why_null": "Values of youngs_modulus_gpa, bulk_modulus_gpa and shear_modulus_gpa that aren't known to be sound are left out."}, "run_times": ["melt and quench on a learned NEP in LAMMPS, and an anneal on PET-MAD-S 1.6, 6 runs (100 atoms): 676 to 1,263 s each on 4 vCPUs (AMD EPYC, Intel Xeon).", "r²SCAN+rVV10 relaxation in our DFT code, 6 runs (100 atoms): 76 to 124 s each on 8 vCPUs (AMD EPYC).", "r²SCAN optical spectrum and HSE06 levels in our DFT code, 6 runs (100 atoms): 113 to 159 s each on 16 vCPUs (AMD EPYC)."]}